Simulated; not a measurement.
{"series": "Core levels after adsorption of AlMe2Cl on β-Si₃N₄(0001)", "what_changes": "how the surface is ended", "about": "These values are gathered from the members' own records, and the series may have further members that aren't given here. A pair of members is compared in the methods that have both. The methods disagree on it if two put it in opposite orders, each by more than any stated margin, and it's otherwise too close to tell if one is within that margin. Signs are counted likewise. A percentage is null where the mean size is within the margin. Agreement between methods doesn't show that they're right.", "quantities": [{"quantity": "Al 2p3/2 binding energy from the clean face's vacuum level, in eV", "methods_and_checks": ["Plane-wave PAW DFT in VASP 6.6.1, as the difference of total energies with and without a core hole, corrected on a surface for the hole's periodic images. Each functional takes the same structure, which r²SCAN+rVV10 in our DFT code relaxed, mostly from a learned potential's proposal. Each element's binding energies are tied to one measured line, so the functionals' agreement on their size shows little, and it's their changes between members that test them. The runs have a frozen core, and on our test molecules r²SCAN's 2p shifts of Al, Si, P and S were on average 6 to 7% larger than all-electron PySCF's, by up to 0.6 eV, and some metals' were off by as large a share or more. A small shift whose initial- and final-state parts nearly cancel can be off by a larger one. A member with unlike atoms of an element gives the sort that its note names. Unless the quantity names an element, that atom can be of another element from one member to the next, as the one that binds comes first. Outside metals each face has its own zero, its vacuum level, so a change of binding energy between faces includes that of their potentials, and spectra wouldn't show it as it stands. Members can differ in their site and coverage, and their own records have the known errors."], "members": [{"member": "bare β-Si₃N₄(0001)", "note": "2p3/2 of Al in AlMe2Cl, bonded to 2 C and Cl, and to N of the surface; its sort is unchecked against measurements", "r²SCAN": 81.04, "HSE06": 81.04, "PBEsol": 80.84}, {"member": "β-Si₃N₄(0001) with 6.0 F and 6.0 NH per nm²", "note": "2p3/2 of Al in AlMe2Cl, bonded to 2 C and Cl, and to F of the surface; its sort is unchecked against measurements", "r²SCAN": 79.08, "HSE06": 79.04, "PBEsol": 78.94}, {"member": "β-Si₃N₄(0001) with 6.0 NH₂ and 6.0 NH per nm²", "note": "2p3/2 of Al in AlMe2Cl, bonded to 2 C and Cl, and to N of the surface; its sort is unchecked against measurements", "r²SCAN": 77.04, "HSE06": 76.97, "PBEsol": 76.91}, {"member": "β-Si₃N₄(0001) with 6.0 OH and 6.0 NH per nm²", "note": "2p3/2 of Al in AlMe2Cl, bonded to 2 C and Cl, and to O of the surface; its sort is unchecked against measurements", "r²SCAN": 78.04, "HSE06": 77.97, "PBEsol": 77.94}], "agreement": {"margin": 0.1, "all methods": {"on_each_member's_sign": {"agree": 4, "disagree": 0}, "on_each_pair's_order": {"agree": 6, "disagree": 0}}, "HSE06 against r²SCAN": {"on_each_member's_sign": {"agree": 4, "disagree": 0}, "on_each_pair's_order": {"agree": 6, "disagree": 0}, "mean_difference": -0.045, "mean_absolute_difference_as_percent_of_the_mean_size": 0.1, "mean_absolute_difference_in_changes_between_members_as_percent_of_their_mean_size": 1.8}, "PBEsol against r²SCAN": {"on_each_member's_sign": {"agree": 4, "disagree": 0}, "on_each_pair's_order": {"agree": 6, "disagree": 0}, "mean_difference": -0.143, "mean_absolute_difference_as_percent_of_the_mean_size": 0.2, "mean_absolute_difference_in_changes_between_members_as_percent_of_their_mean_size": 2.4}}}, {"quantity": "shift from free AlMe2Cl's Al bonded to 2 C and Cl, in eV", "methods_and_checks": ["Plane-wave PAW DFT in VASP 6.6.1, as the difference of total energies with and without a core hole, corrected on a surface for the hole's periodic images. Each functional takes the same structure, which r²SCAN+rVV10 in our DFT code relaxed, mostly from a learned potential's proposal. Each element's binding energies are tied to one measured line, so the functionals' agreement on their size shows little, and it's their changes between members that test them. The runs have a frozen core, and on our test molecules r²SCAN's 2p shifts of Al, Si, P and S were on average 6 to 7% larger than all-electron PySCF's, by up to 0.6 eV, and some metals' were off by as large a share or more. A small shift whose initial- and final-state parts nearly cancel can be off by a larger one. A member with unlike atoms of an element gives the sort that its note names. Unless the quantity names an element, that atom can be of another element from one member to the next, as the one that binds comes first. Outside metals each face has its own zero, its vacuum level, so a change of binding energy between faces includes that of their potentials, and spectra wouldn't show it as it stands. Members can differ in their site and coverage, and their own records have the known errors."], "members": [{"member": "bare β-Si₃N₄(0001)", "note": "2p3/2 of Al in AlMe2Cl, bonded to 2 C and Cl, and to N of the surface; counted from free AlMe2Cl's Al bonded to 2 C and Cl; its sort is unchecked against measurements", "r²SCAN": 0.59, "HSE06": 0.6, "PBEsol": 0.47}, {"member": "β-Si₃N₄(0001) with 6.0 F and 6.0 NH per nm²", "note": "2p3/2 of Al in AlMe2Cl, bonded to 2 C and Cl, and to F of the surface; counted from free AlMe2Cl's Al bonded to 2 C and Cl; its sort is unchecked against measurements", "r²SCAN": -1.38, "HSE06": -1.4, "PBEsol": -1.43}, {"member": "β-Si₃N₄(0001) with 6.0 NH₂ and 6.0 NH per nm²", "note": "2p3/2 of Al in AlMe2Cl, bonded to 2 C and Cl, and to N of the surface; counted from free AlMe2Cl's Al bonded to 2 C and Cl; its sort is unchecked against measurements", "r²SCAN": -3.42, "HSE06": -3.47, "PBEsol": -3.46}, {"member": "β-Si₃N₄(0001) with 6.0 OH and 6.0 NH per nm²", "note": "2p3/2 of Al in AlMe2Cl, bonded to 2 C and Cl, and to O of the surface; counted from free AlMe2Cl's Al bonded to 2 C and Cl; its sort is unchecked against measurements", "r²SCAN": -2.42, "HSE06": -2.47, "PBEsol": -2.43}], "agreement": {"margin": 0.1, "all methods": {"on_each_member's_sign": {"agree": 4, "disagree": 0}, "on_each_pair's_order": {"agree": 6, "disagree": 0}}, "HSE06 against r²SCAN": {"on_each_member's_sign": {"agree": 4, "disagree": 0}, "on_each_pair's_order": {"agree": 6, "disagree": 0}, "mean_difference": -0.0275, "mean_absolute_difference_as_percent_of_the_mean_size": 1.7, "mean_absolute_difference_in_changes_between_members_as_percent_of_their_mean_size": 1.6}, "PBEsol against r²SCAN": {"on_each_member's_sign": {"agree": 4, "disagree": 0}, "on_each_pair's_order": {"agree": 6, "disagree": 0}, "mean_difference": -0.055, "mean_absolute_difference_as_percent_of_the_mean_size": 2.8, "mean_absolute_difference_in_changes_between_members_as_percent_of_their_mean_size": 2.6}}}, {"quantity": "Cl 2p3/2 binding energy from the clean face's vacuum level, in eV", "methods_and_checks": ["Plane-wave PAW DFT in VASP 6.6.1, as the difference of total energies with and without a core hole, corrected on a surface for the hole's periodic images. Each functional takes the same structure, which r²SCAN+rVV10 in our DFT code relaxed, mostly from a learned potential's proposal. Each element's binding energies are tied to one measured line, so the functionals' agreement on their size shows little, and it's their changes between members that test them. The runs have a frozen core, and on our test molecules r²SCAN's 2p shifts of Al, Si, P and S were on average 6 to 7% larger than all-electron PySCF's, by up to 0.6 eV, and some metals' were off by as large a share or more. A small shift whose initial- and final-state parts nearly cancel can be off by a larger one. A member with unlike atoms of an element gives the sort that its note names. Unless the quantity names an element, that atom can be of another element from one member to the next, as the one that binds comes first. Outside metals each face has its own zero, its vacuum level, so a change of binding energy between faces includes that of their potentials, and spectra wouldn't show it as it stands. Members can differ in their site and coverage, and their own records have the known errors."], "members": [{"member": "bare β-Si₃N₄(0001)", "note": "2p3/2 of Cl in AlMe2Cl, bonded to Al, and to Si of the surface; its sort is unchecked against measurements", "r²SCAN": 206.47, "HSE06": 206.46, "PBEsol": 206.42}, {"member": "β-Si₃N₄(0001) with 6.0 F and 6.0 NH per nm²", "note": "2p3/2 of Cl in AlMe2Cl, bonded to Al; its sort is unchecked against measurements", "r²SCAN": 204.03, "HSE06": 204.0, "PBEsol": 204.05}, {"member": "β-Si₃N₄(0001) with 6.0 NH₂ and 6.0 NH per nm²", "note": "2p3/2 of Cl in AlMe2Cl, bonded to Al; its sort is unchecked against measurements", "r²SCAN": 202.6, "HSE06": 202.55, "PBEsol": 202.62}, {"member": "β-Si₃N₄(0001) with 6.0 OH and 6.0 NH per nm²", "note": "2p3/2 of Cl in AlMe2Cl, bonded to Al; its sort is unchecked against measurements", "r²SCAN": 203.82, "HSE06": 203.77, "PBEsol": 203.86}], "agreement": {"margin": 0.1, "all methods": {"on_each_member's_sign": {"agree": 4, "disagree": 0}, "on_each_pair's_order": {"agree": 6, "disagree": 0}}, "HSE06 against r²SCAN": {"on_each_member's_sign": {"agree": 4, "disagree": 0}, "on_each_pair's_order": {"agree": 6, "disagree": 0}, "mean_difference": -0.035, "mean_absolute_difference_as_percent_of_the_mean_size": 0.0, "mean_absolute_difference_in_changes_between_members_as_percent_of_their_mean_size": 1.2}, "PBEsol against r²SCAN": {"on_each_member's_sign": {"agree": 4, "disagree": 0}, "on_each_pair's_order": {"agree": 6, "disagree": 0}, "mean_difference": 0.0075, "mean_absolute_difference_as_percent_of_the_mean_size": 0.0, "mean_absolute_difference_in_changes_between_members_as_percent_of_their_mean_size": 2.3}}}, {"quantity": "shift from free AlMe2Cl's Cl bonded to Al, in eV", "methods_and_checks": ["Plane-wave PAW DFT in VASP 6.6.1, as the difference of total energies with and without a core hole, corrected on a surface for the hole's periodic images. Each functional takes the same structure, which r²SCAN+rVV10 in our DFT code relaxed, mostly from a learned potential's proposal. Each element's binding energies are tied to one measured line, so the functionals' agreement on their size shows little, and it's their changes between members that test them. The runs have a frozen core, and on our test molecules r²SCAN's 2p shifts of Al, Si, P and S were on average 6 to 7% larger than all-electron PySCF's, by up to 0.6 eV, and some metals' were off by as large a share or more. A small shift whose initial- and final-state parts nearly cancel can be off by a larger one. A member with unlike atoms of an element gives the sort that its note names. Unless the quantity names an element, that atom can be of another element from one member to the next, as the one that binds comes first. Outside metals each face has its own zero, its vacuum level, so a change of binding energy between faces includes that of their potentials, and spectra wouldn't show it as it stands. Members can differ in their site and coverage, and their own records have the known errors."], "members": [{"member": "bare β-Si₃N₄(0001)", "note": "2p3/2 of Cl in AlMe2Cl, bonded to Al, and to Si of the surface; counted from free AlMe2Cl's Cl bonded to Al; its sort is unchecked against measurements", "r²SCAN": 1.12, "HSE06": 1.14, "PBEsol": 1.05}, {"member": "β-Si₃N₄(0001) with 6.0 F and 6.0 NH per nm²", "note": "2p3/2 of Cl in AlMe2Cl, bonded to Al; counted from free AlMe2Cl's Cl bonded to Al; its sort is unchecked against measurements", "r²SCAN": -1.32, "HSE06": -1.33, "PBEsol": -1.32}, {"member": "β-Si₃N₄(0001) with 6.0 NH₂ and 6.0 NH per nm²", "note": "2p3/2 of Cl in AlMe2Cl, bonded to Al; counted from free AlMe2Cl's Cl bonded to Al; its sort is unchecked against measurements", "r²SCAN": -2.75, "HSE06": -2.77, "PBEsol": -2.75}, {"member": "β-Si₃N₄(0001) with 6.0 OH and 6.0 NH per nm²", "note": "2p3/2 of Cl in AlMe2Cl, bonded to Al; counted from free AlMe2Cl's Cl bonded to Al; its sort is unchecked against measurements", "r²SCAN": -1.53, "HSE06": -1.56, "PBEsol": -1.5}], "agreement": {"margin": 0.1, "all methods": {"on_each_member's_sign": {"agree": 4, "disagree": 0}, "on_each_pair's_order": {"agree": 6, "disagree": 0}}, "HSE06 against r²SCAN": {"on_each_member's_sign": {"agree": 4, "disagree": 0}, "on_each_pair's_order": {"agree": 6, "disagree": 0}, "mean_difference": -0.01, "mean_absolute_difference_as_percent_of_the_mean_size": 1.2, "mean_absolute_difference_in_changes_between_members_as_percent_of_their_mean_size": 1.4}, "PBEsol against r²SCAN": {"on_each_member's_sign": {"agree": 4, "disagree": 0}, "on_each_pair's_order": {"agree": 6, "disagree": 0}, "mean_difference": -0.01, "mean_absolute_difference_as_percent_of_the_mean_size": 1.5, "mean_absolute_difference_in_changes_between_members_as_percent_of_their_mean_size": 2.5}}}, {"quantity": "C 1s binding energy from the clean face's vacuum level, in eV", "methods_and_checks": ["Plane-wave PAW DFT in VASP 6.6.1, as the difference of total energies with and without a core hole, corrected on a surface for the hole's periodic images. Each functional takes the same structure, which r²SCAN+rVV10 in our DFT code relaxed, mostly from a learned potential's proposal. Each element's binding energies are tied to one measured line, so the functionals' agreement on their size shows little, and it's their changes between members that test them. The runs have a frozen core, and on our test molecules r²SCAN's 2p shifts of Al, Si, P and S were on average 6 to 7% larger than all-electron PySCF's, by up to 0.6 eV, and some metals' were off by as large a share or more. A small shift whose initial- and final-state parts nearly cancel can be off by a larger one. A member with unlike atoms of an element gives the sort that its note names. Unless the quantity names an element, that atom can be of another element from one member to the next, as the one that binds comes first. Outside metals each face has its own zero, its vacuum level, so a change of binding energy between faces includes that of their potentials, and spectra wouldn't show it as it stands. Members can differ in their site and coverage, and their own records have the known errors."], "members": [{"member": "bare β-Si₃N₄(0001)", "note": "1s of C in AlMe2Cl, bonded to 3 H and Al, and to Si of the surface; its sort is unchecked against measurements", "r²SCAN": 291.16, "HSE06": 291.19, "PBEsol": 291.15}, {"member": "β-Si₃N₄(0001) with 6.0 F and 6.0 NH per nm²", "note": "1s of C in AlMe2Cl, bonded to 3 H and Al; its sort is unchecked against measurements", "r²SCAN": 288.48, "HSE06": 288.52, "PBEsol": 288.56}, {"member": "β-Si₃N₄(0001) with 6.0 NH₂ and 6.0 NH per nm²", "note": "1s of C in AlMe2Cl, bonded to 3 H and Al; its sort is unchecked against measurements", "r²SCAN": 287.18, "HSE06": 287.21, "PBEsol": 287.26}, {"member": "β-Si₃N₄(0001) with 6.0 OH and 6.0 NH per nm²", "note": "1s of C in AlMe2Cl, bonded to 3 H and Al; its sort is unchecked against measurements", "r²SCAN": 287.93, "HSE06": 287.95, "PBEsol": 288.04}], "agreement": {"margin": 0.1, "all methods": {"on_each_member's_sign": {"agree": 4, "disagree": 0}, "on_each_pair's_order": {"agree": 6, "disagree": 0}}, "HSE06 against r²SCAN": {"on_each_member's_sign": {"agree": 4, "disagree": 0}, "on_each_pair's_order": {"agree": 6, "disagree": 0}, "mean_difference": 0.03, "mean_absolute_difference_as_percent_of_the_mean_size": 0.0, "mean_absolute_difference_in_changes_between_members_as_percent_of_their_mean_size": 0.5}, "PBEsol against r²SCAN": {"on_each_member's_sign": {"agree": 4, "disagree": 0}, "on_each_pair's_order": {"agree": 6, "disagree": 0}, "mean_difference": 0.065, "mean_absolute_difference_as_percent_of_the_mean_size": 0.0, "mean_absolute_difference_in_changes_between_members_as_percent_of_their_mean_size": 2.9}}}, {"quantity": "shift from free AlMe2Cl's C bonded to 3 H and Al, in eV", "methods_and_checks": ["Plane-wave PAW DFT in VASP 6.6.1, as the difference of total energies with and without a core hole, corrected on a surface for the hole's periodic images. Each functional takes the same structure, which r²SCAN+rVV10 in our DFT code relaxed, mostly from a learned potential's proposal. Each element's binding energies are tied to one measured line, so the functionals' agreement on their size shows little, and it's their changes between members that test them. The runs have a frozen core, and on our test molecules r²SCAN's 2p shifts of Al, Si, P and S were on average 6 to 7% larger than all-electron PySCF's, by up to 0.6 eV, and some metals' were off by as large a share or more. A small shift whose initial- and final-state parts nearly cancel can be off by a larger one. A member with unlike atoms of an element gives the sort that its note names. Unless the quantity names an element, that atom can be of another element from one member to the next, as the one that binds comes first. Outside metals each face has its own zero, its vacuum level, so a change of binding energy between faces includes that of their potentials, and spectra wouldn't show it as it stands. Members can differ in their site and coverage, and their own records have the known errors."], "members": [{"member": "bare β-Si₃N₄(0001)", "note": "1s of C in AlMe2Cl, bonded to 3 H and Al, and to Si of the surface; counted from free AlMe2Cl's C bonded to 3 H and Al; its sort is unchecked against measurements", "r²SCAN": 1.25, "HSE06": 1.24, "PBEsol": 1.16}, {"member": "β-Si₃N₄(0001) with 6.0 F and 6.0 NH per nm²", "note": "1s of C in AlMe2Cl, bonded to 3 H and Al; counted from free AlMe2Cl's C bonded to 3 H and Al; its sort is unchecked against measurements", "r²SCAN": -1.42, "HSE06": -1.42, "PBEsol": -1.43}, {"member": "β-Si₃N₄(0001) with 6.0 NH₂ and 6.0 NH per nm²", "note": "1s of C in AlMe2Cl, bonded to 3 H and Al; counted from free AlMe2Cl's C bonded to 3 H and Al; its sort is unchecked against measurements", "r²SCAN": -2.72, "HSE06": -2.73, "PBEsol": -2.73}, {"member": "β-Si₃N₄(0001) with 6.0 OH and 6.0 NH per nm²", "note": "1s of C in AlMe2Cl, bonded to 3 H and Al; counted from free AlMe2Cl's C bonded to 3 H and Al; its sort is unchecked against measurements", "r²SCAN": -1.98, "HSE06": -1.99, "PBEsol": -1.96}], "agreement": {"margin": 0.1, "all methods": {"on_each_member's_sign": {"agree": 4, "disagree": 0}, "on_each_pair's_order": {"agree": 6, "disagree": 0}}, "HSE06 against r²SCAN": {"on_each_member's_sign": {"agree": 4, "disagree": 0}, "on_each_pair's_order": {"agree": 6, "disagree": 0}, "mean_difference": -0.0075, "mean_absolute_difference_as_percent_of_the_mean_size": 0.4, "mean_absolute_difference_in_changes_between_members_as_percent_of_their_mean_size": 0.2}, "PBEsol against r²SCAN": {"on_each_member's_sign": {"agree": 4, "disagree": 0}, "on_each_pair's_order": {"agree": 6, "disagree": 0}, "mean_difference": -0.0225, "mean_absolute_difference_as_percent_of_the_mean_size": 1.8, "mean_absolute_difference_in_changes_between_members_as_percent_of_their_mean_size": 2.6}}}, {"quantity": "shift from the substrate's own line, of a surface atom that the species has changed, in eV", "methods_and_checks": ["Plane-wave PAW DFT in VASP 6.6.1, as the difference of total energies with and without a core hole, corrected on a surface for the hole's periodic images. Each functional takes the same structure, which r²SCAN+rVV10 in our DFT code relaxed, mostly from a learned potential's proposal. Each element's binding energies are tied to one measured line, so the functionals' agreement on their size shows little, and it's their changes between members that test them. The runs have a frozen core, and on our test molecules r²SCAN's 2p shifts of Al, Si, P and S were on average 6 to 7% larger than all-electron PySCF's, by up to 0.6 eV, and some metals' were off by as large a share or more. A small shift whose initial- and final-state parts nearly cancel can be off by a larger one. A member with unlike atoms of an element gives the sort that its note names. Unless the quantity names an element, that atom can be of another element from one member to the next, as the one that binds comes first. Outside metals each face has its own zero, its vacuum level, so a change of binding energy between faces includes that of their potentials, and spectra wouldn't show it as it stands. Members can differ in their site and coverage, and their own records have the known errors."], "members": [{"member": "bare β-Si₃N₄(0001)", "note": "2p3/2 of surface Si bonded to 3 N, and to C of the species; its sort is unchecked against measurements", "r²SCAN": -0.33, "HSE06": -0.32, "PBEsol": -0.3}, {"member": "β-Si₃N₄(0001) with 6.0 NH₂ and 6.0 NH per nm²", "note": "1s of surface N bonded to 2 H and Si, and to Al of the species; its sort is unchecked against measurements", "r²SCAN": 2.43, "HSE06": 2.46, "PBEsol": 2.24}, {"member": "β-Si₃N₄(0001) with 6.0 OH and 6.0 NH per nm²", "note": "1s of surface N bonded to 2 H and 2 Si; its sort is unchecked against measurements", "r²SCAN": 2.51, "HSE06": 2.52, "PBEsol": 2.34}], "agreement": {"margin": 0.1, "all methods": {"on_each_member's_sign": {"agree": 3, "disagree": 0}, "on_each_pair's_order": {"agree": 2, "disagree": 0, "too_close_to_tell": 1}}, "HSE06 against r²SCAN": {"on_each_member's_sign": {"agree": 3, "disagree": 0}, "on_each_pair's_order": {"agree": 2, "disagree": 0, "too_close_to_tell": 1}, "mean_difference": 0.0167, "mean_absolute_difference_as_percent_of_the_mean_size": 0.9, "mean_absolute_difference_in_changes_between_members_as_percent_of_their_mean_size": 0.7}, "PBEsol against r²SCAN": {"on_each_member's_sign": {"agree": 3, "disagree": 0}, "on_each_pair's_order": {"agree": 2, "disagree": 0, "too_close_to_tell": 1}, "mean_difference": -0.11, "mean_absolute_difference_as_percent_of_the_mean_size": 7.4, "mean_absolute_difference_in_changes_between_members_as_percent_of_their_mean_size": 7.7}}}]}